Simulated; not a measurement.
{"formula": "Ba2UO2N2", "space_group": "I4/mmm", "property": "refractive index and optical absorption", "method": {"name": "r²SCAN by independent particles, moved to HSE06's gap, without excitons, local fields, phonons or spin–orbit coupling", "program": "dft", "known_error": "In our tests on 54 crystals with direct gaps over 1.2 eV, it missed the refractive index measured below the gap by 3% on average, while Abbe numbers were about a quarter too high, and absorption near the edge was often only half the measured."}, "notes": ["The onsets share the error of HSE06's gap. In our three tests on gaps that end in an empty f level, HSE06 without spin–orbit coupling lay 0 to 1.1 eV above the measured optical gap.", "Coordinates of k are in the reciprocal axes of the conventional cell.", "The remaining notes are on the crystal's structure and ground state.", "In our tests against measurement, r²SCAN bound U₂N₃ too strongly, by 0.12 to 0.15 eV per atom, though it had UN's formation energy right.", "The gap in r²SCAN is typically 20 to 30% too narrow, by our tests.", "With spin–orbit coupling a gap in r²SCAN is usually too narrow, so it needn't be nearer the real one than the gap without."], "caution": "Some of these results are doubtful; see the notes after them.", "values": {"refractive_index_at_long_wavelengths": 2.47, "electronic_permittivity": 6.11, "refractive_index_at_589_nm": 2.87, "refractive_index_at_589_nm_by_polarisation": {"across c": 3.1, "along c": 2.35}, "birefringence_at_long_wavelengths": 0.336, "birefringence_at_589_nm": 0.754, "abbe_number": null, "onset_of_direct_absorption_at_1_per_μm_eV": 2.18, "onset_above_band_gap_eV": 0.27, "onset_of_direct_absorption_at_10_per_μm_eV": 2.25, "direct_absorption_at_589_nm_per_μm": 0, "efficiency_of_an_ideal_solar_cell_0.5_μm_thick_by_direct_absorption_percent": 16.3}, "structure": {"cell": {"a": 4.281, "c": 13.803}, "sites": [["Ba", "4e", 0, 0, 0.352], ["U", "2a", 0, 0, 0], ["O", "4e", 0, 0, 0.1587], ["N", "4c", 0, 0.5, 0]], "relaxed_in": "r²SCAN", "starting_structure": "a calculated one from the Alexandria database"}, "ground_state": {"method": "r²SCAN", "program": "dft", "energy_above_hull_meV_per_atom": 0, "magnetic_order": "none"}, "notes_on_the_results": {"notes": ["Every transition is moved up by 0.74 eV, which makes the least direct gap 1.92 eV, as in HSE06. That is also its band gap.", "The transition across r²SCAN's least direct gap, at the zone-boundary point k = (0.5, 0.5, 0), is forbidden or nearly so: its Kane energy 2|p|²/m is under 0.01 eV. The first transition at that point whose mean Kane energy is 1 eV or more lies 0.29 eV higher.", "Some polarisation reaches 1 per μm at 2.18 eV, and at 3.20 eV all of them do, a spread of 1.02 eV. By axis, it is first reached at 2.18 eV across c and 3.20 eV along c.", "Up to 9 eV, the mean ε₂, smoothed by 0.1 eV, has peaks of 2.6 at 2.4 eV, 5.6 at 3.9 eV, 9.1 at 5.5 eV and 5.9 at 7.6 eV.", "The mean index doesn't rise from 656 nm to 486, where it is 2.70 and 2.65, so it has no Abbe number.", "Sunlight (AM1.5G) offers 16.5 mA/cm² above the band gap of 1.92 eV, of which a film 500 nm thick on a mirror, with no reflection at its front, absorbs 11.0. With only the radiative loss of a perfect absorber with that gap, a film's efficiency would be 16.3%.", "With an empty 5f shell, the real absorption can begin far under HSE06's gap. UO₃'s begins about 1 eV under it (Wei et al., Chem. Sci. 16, 6744, 2025), and uranyl salts absorb from 2.5 eV (Skrodzki et al., Sci. Rep. 8, 11629, 2018), though our HSE06 gives UO₂F₂ a gap of 5.0 eV. If p, d or f levels of uranium form a band edge, spin–orbit coupling mixes them, which can brighten a weak or forbidden transition, though not one that parity forbids, and can shrink the spread between polarisations. r²SCAN misplaces the f levels of uranium, so the transitions from or to them are unreliable.", "Spin–orbit coupling, which is left out, narrows the least direct gap by 0.26 eV, and may move the onsets by as much."]}, "run_times": {"this_property": ["HSE06 single point with band energies (7 atoms, 147 k-points, bands at 5 k-points): 56 s on 16 vCPUs (Intel Xeon).", "r²SCAN single point with independent-particle optics (7 atoms, 147 k-points, 76 bands, k·p interpolation between the k-points): 21 s on 4 vCPUs (AMD EPYC).", "r²SCAN single point with independent-particle optics (7 atoms, 147 k-points, 1 k-point for the optics, 33 empty bands): 6 s on 4 vCPUs (AMD EPYC).", "Together these used 17 vCPU-minutes."]}}